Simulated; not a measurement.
{"material": "amorphous SiO₂/largely crystalline HfO₂ with an oxide layer of 75% Sn and 25% Lu", "family": "dipole layers between amorphous silica and largely crystalline hafnia", "design": {"dopant": "Lu", "codopant": "Sn", "share": 75}, "added_cations_1e14_per_cm2": {"Lu": 1.81, "Sn": 5.44}, "method": "Learned potentials made this structure. NEP89 quenched the two films, and PET-MAD relaxed them, and then, with every mass set to 25 u, melted the middle of the stack at 5000 K, held it at 3200 K for 4.5 ps, cooled it to 1400 K in 9 ps and then to 100 K, and relaxed it. r²SCAN at 500 eV (PAW, Γ point, dipole correction) then relaxed it for up to 12 steps, towards 0.12 eV/Å. Atoms tagged 0 stayed where the potentials put them, and those tagged 2 moved as one body. The undoped stacks' and crystalline oxides' values were calculated beforehand in the DFT code, with the same PAW files. A threshold shift is the vacuum step of a blank, which is the same stack with a layer of HfO₂, less this stack's.", "check_against_measurements": "This method missed its check: for six elements, differences between mean shifts were 0.32 V off, where 0.25 was allowed and predicting no change gives 0.44. That supports a large change's direction, and not its size. The other quantities are unchecked. No measured shift was compared for Lu. No measured shift was compared for Sn.", "limits": "There is no silicon channel, gate metal or fixed charge, and the layer was put at the interface by hand. The potentials have no explicit long-range electrostatics. PET-MAD's energies favour large dipoles more than r²SCAN's do, so it probably exaggerates differences between layers. The slab's free faces can set its gap. The melt's height is fixed by an assumed volume for each oxide, which the added thickness mostly repeats.", "note": "This is one small glass. Its step scatters from glass to glass by 0.6 to 1.2 V, depending on the layer, so only the mean of many is a prediction. A state's shares are as the DFT code divides it among the atoms, and another division would give other shares.", "zero_of_the_shifts": "The blank only adds HfO₂ to HfO₂, which should shift nothing, yet its vacuum step lies 0.26 ± 0.05 V from that of the stack with no layer, for an unknown cause. So the zero of these shifts is unsure by about that much, and those from the blank were mostly more negative than the measured ones. This layer's mean shift is negative from the blank and positive from the stack with no layer, so the calculation doesn't show which way it moves a threshold.", "threshold_shift_of_all_cells_V": {"mean": -0.09, "standard_error": 0.071, "cells": 122, "mean_from_the_stack_with_no_layer": 0.162}, "r2SCAN": {"vacuum_step_hafnia_less_silica_eV": -1.712, "slab_gap_eV": 3.129, "highest_filled_state_shares": {"O": 0.95, "Si": 0.0, "Hf": 0.04, "Sn": 0.0, "Lu": 0.0}, "lowest_empty_state_shares": {"O": 0.57, "Si": 0.02, "Hf": 0.11, "Sn": 0.3, "Lu": 0.01}, "threshold_shift_V": -0.291, "largest_force_left_eV_per_angstrom": 0.113, "dopants": {"Lu": {"effective_coordination_number": 4.98, "oxygen_bond_angstrom": 2.203, "share_of_its_oxygens_on_Si": 0.64, "share_of_its_oxygens_on_Hf": 0.45}, "Sn": {"effective_coordination_number": 5.12, "oxygen_bond_angstrom": 2.04, "share_of_its_oxygens_on_Si": 0.5, "share_of_its_oxygens_on_Hf": 0.46}}, "Si_O_Si_bridges": 38, "oxygens_on_one_Si": 20, "O_O_bonds": 0}, "structure_from_the_learned_potentials": {"cell_angstrom": [10.5, 10.5, 30.0], "elements": "O O Si O Si Si Si O O O O Si O O O O O O O Si O Si O Si O Si Si O O Si O Si O O O O O Si O O Si O Si Si O O Si O O O O Si Si O O O Si O Si O O O O O O O O Si O Si Si O Hf O O Hf O Hf O O Hf O Hf O O O O O Hf Hf O O Hf O O O O Hf O O Hf O O O O O O O Hf Hf O O O O Hf O Hf O Hf Hf O O Hf Hf Hf O O Hf O O Hf O Hf O O O O Hf O Hf O O O O O O Sn Sn Lu Sn O O O O O O O Sn O Sn O O Lu O O Sn O", "tags": "01110001101101101001010101101101101111000100010111111011000110001001110122111111122221211221121121211211112212212122222112221121222221112211212111111111111111111111111", "positions_angstrom": [[1.367, 3.552, 9.285], [1.524, 4.583, 11.842], [7.498, 5.321, 10.607], [5.884, 2.443, 12.148], [2.68, 0.043, 7.49], [1.785, 3.06, 7.789], [7.221, 2.867, 6.174], [7.627, 1.029, 11.022], [9.25, 9.559, 11.304], [1.906, 1.447, 7.722], [6.896, 8.874, 11.76], [7.393, 7.572, 12.658], [5.672, 4.278, 8.877], [0.201, 5.473, 14.272], [6.155, 6.879, 13.599], [3.459, 10.0, 8.836], [4.172, 6.172, 15.877], [0.466, 3.497, 6.864], [2.461, 7.602, 8.815], [6.25, 8.163, 17.604], [6.526, 1.433, 5.772], [2.853, 8.649, 12.345], [8.234, 2.994, 7.526], [7.748, 9.933, 10.814], [9.153, 5.465, 6.796], [4.762, 2.62, 13.309], [8.991, 1.435, 14.362], [6.089, 9.77, 7.006], [8.412, 2.334, 13.152], [7.46, 2.418, 11.828], [8.081, 5.749, 9.114], [0.34, 9.709, 11.106], [3.772, 3.366, 10.552], [5.876, 3.805, 6.387], [7.711, 0.561, 14.933], [0.921, 0.192, 17.117], [8.025, 6.448, 11.638], [2.337, 4.231, 10.461], [10.291, 7.312, 8.109], [7.688, 7.738, 7.584], [4.943, 3.433, 7.697], [0.909, 0.716, 11.349], [8.811, 6.591, 7.917], [9.366, 3.856, 6.644], [3.839, 0.305, 6.342], [3.718, 8.562, 10.976], [5.399, 0.698, 6.739], [3.301, 5.554, 10.047], [7.881, 3.775, 10.995], [7.72, 0.622, 17.517], [3.158, 7.316, 13.184], [1.274, 4.462, 13.49], [7.864, 10.082, 16.238], [5.242, 8.067, 8.796], [5.856, 5.442, 10.971], [0.72, 2.969, 13.766], [3.756, 8.474, 9.368], [8.5, 3.417, 5.254], [6.584, 8.789, 8.174], [5.088, 4.13, 13.844], [1.189, 7.136, 16.174], [1.533, 9.385, 7.193], [3.312, 3.668, 7.487], [7.314, 9.8, 9.223], [6.597, 9.012, 16.247], [0.505, 9.265, 9.586], [5.182, 1.82, 7.929], [0.376, 5.729, 15.912], [5.067, 1.553, 14.515], [4.704, 4.679, 10.14], [1.046, 8.33, 8.372], [1.219, 8.707, 12.081], [8.414, 9.614, 23.212], [4.916, 0.549, 24.739], [4.662, 0.356, 16.961], [7.16, 2.99, 16.634], [1.618, 4.085, 21.082], [6.657, 3.657, 20.387], [8.468, 4.155, 21.149], [5.202, 3.389, 17.015], [1.186, 0.186, 19.106], [10.162, 5.482, 22.93], [1.41, 4.362, 23.216], [3.164, 0.226, 22.927], [3.163, 5.473, 22.921], [4.426, 6.84, 20.508], [10.164, 0.231, 22.919], [9.192, 9.202, 16.265], [0.79, 2.201, 16.566], [6.664, 6.949, 24.312], [1.412, 0.548, 24.74], [4.714, 8.04, 17.985], [3.274, 8.484, 20.488], [1.41, 2.99, 24.69], [4.783, 4.206, 21.111], [9.352, 2.304, 15.74], [4.909, 2.991, 24.694], [8.17, 0.038, 19.5], [3.162, 2.947, 22.734], [1.732, 6.854, 20.566], [4.384, 1.823, 18.185], [8.411, 5.801, 24.746], [8.86, 7.074, 20.117], [3.286, 3.398, 19.245], [9.965, 9.619, 19.369], [1.444, 9.416, 21.07], [10.163, 8.204, 22.733], [6.663, 8.203, 22.729], [6.581, 7.732, 20.684], [10.164, 6.952, 24.318], [4.914, 5.8, 24.735], [7.614, 3.813, 18.384], [10.164, 2.955, 22.732], [6.866, 8.854, 18.961], [3.164, 6.946, 24.308], [3.164, 8.199, 22.725], [10.165, 1.698, 24.314], [6.665, 0.23, 22.922], [6.664, 1.696, 24.317], [2.826, 2.312, 20.836], [5.857, 2.002, 19.526], [8.415, 0.548, 24.74], [1.413, 9.613, 23.211], [3.164, 1.696, 24.318], [10.145, 3.126, 20.37], [8.048, 9.368, 21.138], [8.413, 8.243, 24.685], [3.114, 5.32, 20.144], [4.913, 8.241, 24.683], [8.416, 2.99, 24.687], [4.913, 4.358, 23.215], [6.664, 5.478, 22.924], [8.414, 4.365, 23.217], [0.366, 2.133, 18.506], [2.249, 8.766, 18.68], [6.774, 5.778, 19.922], [1.416, 8.242, 24.684], [4.915, 9.612, 23.211], [5.03, 9.259, 21.082], [8.523, 5.656, 18.65], [1.416, 5.8, 24.741], [7.076, 6.783, 17.384], [6.658, 2.951, 22.736], [1.047, 1.538, 20.791], [8.447, 7.806, 13.834], [2.663, 4.771, 14.305], [3.341, 4.425, 16.549], [0.01, 7.976, 20.642], [0.614, 9.405, 15.451], [3.81, 0.172, 15.193], [1.155, 4.404, 16.493], [10.144, 4.711, 19.165], [1.921, 0.904, 15.036], [7.398, 4.423, 15.491], [3.003, 5.76, 18.138], [3.185, 0.73, 19.55], [3.126, 10.045, 13.184], [2.994, 7.594, 17.116], [2.881, 8.965, 15.675], [1.61, 1.285, 13.085], [10.21, 0.418, 13.985], [3.255, 2.355, 12.826], [7.748, 6.507, 15.355], [8.618, 1.767, 20.218], [9.44, 5.931, 16.652], [4.36, 5.948, 13.862], [2.826, 2.526, 16.809]]}, "structure_after_r2SCAN": {"cell_angstrom": [10.5, 10.5, 30.0], "elements": "O O Si O Si Si Si O O O O Si O O O O O O O Si O Si O Si O Si Si O O Si O Si O O O O O Si O O Si O Si Si O O Si O O O O Si Si O O O Si O Si O O O O O O O O Si O Si Si O Hf O O Hf O Hf O O Hf O Hf O O O O O Hf Hf O O Hf O O O O Hf O O Hf O O O O O O O Hf Hf O O O O Hf O Hf O Hf Hf O O Hf Hf Hf O O Hf O O Hf O Hf O O O O Hf O Hf O O O O O O Sn Sn Lu Sn O O O O O O O Sn O Sn O O Lu O O Sn O", "tags": "01110001101101101001010101101101101111000100010111111011000110001001110122111111122221211221121121211211112212212122222112221121222221112211212111111111111111111111111", "positions_angstrom": [[1.367, 3.552, 9.285], [1.548, 4.572, 11.805], [7.5, 5.374, 10.604], [5.959, 2.412, 12.067], [2.68, 0.043, 7.49], [1.785, 3.06, 7.789], [7.221, 2.867, 6.174], [7.752, 1.113, 10.891], [9.28, 9.605, 11.299], [1.906, 1.447, 7.722], [6.915, 8.999, 11.766], [7.426, 7.675, 12.61], [5.672, 4.278, 8.877], [0.273, 5.506, 14.192], [6.198, 6.958, 13.534], [3.459, 10.0, 8.836], [4.272, 6.194, 15.764], [0.466, 3.497, 6.864], [2.461, 7.602, 8.815], [6.316, 8.181, 17.452], [6.526, 1.433, 5.772], [2.898, 8.672, 12.325], [8.234, 2.994, 7.526], [7.79, 10.002, 10.785], [9.153, 5.465, 6.796], [4.847, 2.643, 13.223], [9.063, 1.443, 14.257], [6.089, 9.77, 7.006], [8.506, 2.365, 13.06], [7.535, 2.457, 11.756], [8.081, 5.749, 9.114], [0.368, 9.753, 11.094], [3.789, 3.363, 10.511], [5.876, 3.805, 6.387], [7.79, 0.538, 14.77], [0.954, 0.22, 16.968], [8.022, 6.554, 11.57], [2.362, 4.233, 10.431], [10.291, 7.312, 8.109], [7.688, 7.738, 7.584], [4.943, 3.433, 7.697], [0.962, 0.756, 11.294], [8.811, 6.591, 7.917], [9.366, 3.856, 6.644], [3.839, 0.305, 6.342], [3.755, 8.542, 10.964], [5.399, 0.698, 6.739], [3.312, 5.568, 10.036], [7.928, 3.852, 10.995], [7.775, 0.661, 17.357], [3.166, 7.328, 13.153], [1.346, 4.479, 13.45], [7.923, 10.096, 16.098], [5.242, 8.067, 8.796], [5.854, 5.459, 10.965], [0.831, 2.982, 13.779], [3.756, 8.474, 9.368], [8.5, 3.417, 5.254], [6.584, 8.789, 8.174], [5.176, 4.176, 13.682], [1.253, 7.159, 16.08], [1.533, 9.385, 7.193], [3.312, 3.668, 7.487], [7.314, 9.8, 9.223], [6.642, 9.047, 16.105], [0.505, 9.265, 9.586], [5.182, 1.82, 7.929], [0.451, 5.753, 15.83], [5.151, 1.603, 14.45], [4.711, 4.688, 10.129], [1.046, 8.33, 8.372], [1.262, 8.781, 12.09], [8.471, 9.639, 23.047], [4.973, 0.574, 24.575], [4.722, 0.36, 16.852], [7.232, 2.987, 16.527], [1.68, 4.103, 20.928], [6.722, 3.7, 20.225], [8.53, 4.186, 20.984], [5.267, 3.434, 16.898], [1.246, 0.218, 18.942], [10.218, 5.507, 22.766], [1.467, 4.388, 23.051], [3.221, 0.251, 22.763], [3.219, 5.498, 22.757], [4.481, 6.873, 20.352], [10.221, 0.256, 22.755], [9.251, 9.218, 16.167], [0.87, 2.227, 16.405], [6.721, 6.974, 24.148], [1.469, 0.573, 24.576], [4.787, 8.063, 17.862], [3.346, 8.521, 20.317], [1.466, 3.015, 24.526], [4.84, 4.227, 20.948], [9.398, 2.304, 15.637], [4.966, 3.016, 24.53], [8.215, 0.069, 19.35], [3.219, 2.972, 22.569], [1.788, 6.882, 20.402], [4.437, 1.844, 18.05], [8.468, 5.826, 24.582], [8.944, 7.114, 19.964], [3.337, 3.412, 19.097], [10.028, 9.651, 19.223], [1.514, 9.444, 20.908], [10.22, 8.23, 22.569], [6.72, 8.228, 22.565], [6.624, 7.766, 20.53], [10.221, 6.977, 24.154], [4.97, 5.825, 24.571], [7.694, 3.849, 18.249], [10.221, 2.98, 22.568], [6.948, 8.866, 18.802], [3.221, 6.971, 24.144], [3.22, 8.224, 22.56], [10.222, 1.723, 24.149], [6.722, 0.255, 22.758], [6.721, 1.721, 24.153], [2.877, 2.328, 20.686], [5.939, 2.033, 19.347], [8.471, 0.573, 24.575], [1.47, 9.638, 23.047], [3.22, 1.721, 24.154], [10.213, 3.146, 20.201], [8.098, 9.404, 20.977], [8.47, 8.268, 24.521], [3.172, 5.342, 19.991], [4.969, 8.266, 24.519], [8.472, 3.015, 24.523], [4.97, 4.383, 23.05], [6.721, 5.503, 22.759], [8.47, 4.39, 23.053], [0.459, 2.171, 18.352], [2.31, 8.792, 18.516], [6.838, 5.814, 19.774], [1.472, 8.267, 24.52], [4.972, 9.637, 23.047], [5.092, 9.306, 20.914], [8.601, 5.688, 18.521], [1.472, 5.826, 24.577], [7.138, 6.803, 17.228], [6.715, 2.976, 22.572], [1.102, 1.554, 20.637], [8.514, 7.869, 13.757], [2.754, 4.792, 14.23], [3.426, 4.451, 16.424], [0.086, 8.013, 20.478], [0.676, 9.395, 15.331], [3.909, 0.177, 15.075], [1.23, 4.431, 16.395], [10.224, 4.744, 19.02], [2.026, 0.899, 14.938], [7.488, 4.406, 15.372], [3.075, 5.78, 17.996], [3.247, 0.747, 19.405], [3.251, 10.083, 13.089], [3.076, 7.615, 16.98], [2.968, 8.973, 15.54], [1.698, 1.314, 13.014], [10.3, 0.444, 13.891], [3.332, 2.382, 12.765], [7.836, 6.49, 15.225], [8.69, 1.794, 20.048], [9.511, 5.954, 16.55], [4.436, 5.986, 13.754], [2.905, 2.548, 16.65]]}, "run_times": ["melt and quench of 2 cells with the learned potential PET-MAD, 64 runs (167 atoms): 2,305 to 6,877 s each on 4 vCPUs (AMD EPYC, Intel Xeon).", "r²SCAN relaxation, 128 runs (167 atoms): 154 to 1,148 s each on 16 vCPUs (AMD EPYC, Intel Xeon).", "HSE06 single point, 4 runs (167 atoms): 559 to 958 s each on 16 vCPUs (AMD EPYC, Intel Xeon)."]}